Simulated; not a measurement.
{"formula": "BaAg2PbF8", "space_group": "I-4", "property": "orbital make-up of the electronic states", "method": {"name": "r²SCAN, with Löwdin's projections of the states", "program": "our DFT code", "known_error": "In our tests on 61 crystals, our DFT code and VASP agreed within 0.05 eV on a centre and 1 point on a share nine times in ten, but another choice of orbitals often changes a share by 10 to 60% of itself, and typically moves a centre by 0.1 eV, or by 0.3 for an early metal's d and 0.7 for a metal's p."}, "notes": ["Our DFT code projects the states on free atoms' orbitals, made orthogonal by Löwdin's method, and our own script averages over energy, so counts and shares are approximate.", "A shell's centre is the mean energy of the middle 80% of its filled states, over all its element's atoms, and its marks are the means around their 10% and 90% points. Its count includes its share of the bonds, so a formally empty shell has one too.", "What a shell has below the lowest energy that is counted, as in the 2s bands of N, O and F, is left out, so its count can be short.", "Energies are from the valence-band top, and states are counted down to −12 eV, or −17 for Ba 5p and Pb 6s. A shell may have gaps between its marks, so its centre is a mean and needn't be a level. Weight in a distant band can pull a mark far out, and the centre too.", "The shares of the highest filled and the lowest empty state are means over any states that are degenerate with them. Those within 0.3 eV can differ, since a flatter band nearby can outweigh that state.", "The rest of the states lies in shells that aren't named, such as most elements' outer s, or in no orbital, as between the atoms. At the lowest empty state it is so large that the named shells are a poor description. Most metals' empty p shells aren't projected on, so their neighbours' counts and shares take in part of that weight.", "The empty d shell of Ba is projected on for the shares, and not for the counts.", "The d shell of Ba is wide enough to take in part of the neighbours' states, so its weight in the filled states can be too high.", "These states are calculated without spin–orbit coupling, which would split Ba 5p and Pb 6p.", "The remaining notes are on the crystal's structure and ground state.", "r²SCAN puts Cu's and Ag's filled d levels too high, so such a compound's gap is typically 1 to 2 eV too narrow, and can close."], "structure": {"cell": {"a": 5.903, "c": 11.258}, "sites": [["Ag", "2a", 0, 0, 0], ["Ag", "2c", 0, 0.5, 0.25], ["Ba", "2b", 0, 0, 0.5], ["Pb", "2d", 0, 0.5, 0.75], ["F", "8g", 0.142, 0.3159, 0.9033], ["F", "8g", 0.2047, 0.2203, 0.6808]], "relaxed_in": "r²SCAN", "starting_structure": "a calculated one from the Alexandria database"}, "values": {"filled_shells": {"Ag 4d": {"electrons_per_atom": 9.9, "centre_eV": -0.86, "lower_mark_eV": -2.8, "upper_mark_eV": -0.2}, "Ba 5p": {"electrons_per_atom": 5.9, "centre_eV": -10.45, "lower_mark_eV": -10.5, "upper_mark_eV": -8.8}, "Pb 6s": {"electrons_per_atom": 0.9, "centre_eV": -8.13, "lower_mark_eV": -8.2, "upper_mark_eV": -5.3}, "Pb 6p": {"electrons_per_atom": 0.7, "centre_eV": -5.19, "lower_mark_eV": -5.4, "upper_mark_eV": -3.7}, "F 2p": {"electrons_per_atom": 5.7, "centre_eV": -3.59, "lower_mark_eV": -5.2, "upper_mark_eV": -2.3}}, "shares_within_0.3_eV_of_the_valence_band_top_percent": {"Ag 4d": 78, "F 2p": 20, "Pb 6s": 1, "the rest": 2}, "shares_within_0.3_eV_of_the_conduction_band_bottom_percent": {"Pb 6s": 32, "F 2p": 30, "Ag 4d": 4, "the rest": 35}, "shares_of_the_highest_filled_state_percent": {"Ag 4d": 75, "F 2p": 24, "the rest": 1}, "shares_of_the_lowest_empty_state_percent": {"Pb 6s": 30, "F 2p": 26, "Ag 4d": 3, "the rest": 40}}, "ground_state": {"method": "r²SCAN", "program": "our DFT code", "energy_above_hull_meV_per_atom": 55, "magnetic_order": "none"}, "notes_on_the_results": {"notes": ["The highest energy at which Ba 5p holds most of the states is −10.39 eV, and the next band begins 2.15 eV above that."]}, "run_times": {"this_property": ["Our DFT code, r²SCAN single point with density of states, 2 runs (12 atoms, 6×6×6 k-mesh, 11×11×11 k-mesh for the density of states): 32 to 38 s each on 16 vCPUs (Intel Xeon).", "Of these, the runs added for the analysis of the shells (methods run: r²SCAN) used 10 vCPU-minutes.", "Of these, the runs added for the analysis of the band edges (methods run: r²SCAN) used 8.5 vCPU-minutes.", "A calculation may also rest on runs that weren't added for it."]}}